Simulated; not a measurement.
{"formula": "Ag3Cu3P2S8", "space_group": "P1", "property": "point defect", "of": {"defect": "Cl on S's site", "site": ["S", "1a", 0.4005, 0.5022, 0.7772]}, "method": {"name": "HSE06 supercell at one k-point, with the atoms held where r²SCAN left them after a search in PBEsol, and corrected for its size", "program": "VASP 6.6.1, with our DFT code for the band gap and the permittivities, and pydefect 0.10.1 for the correction", "known_error": "Twenty donors' levels were 0.13 eV from measured ones on average, but the eight deeper than 0.1 eV were 0.3 off and the worst 1.2."}, "notes": ["Only the nearest neighbours are listed, so longer bonds may be left out.", "The remaining notes are on the crystal's structure and ground state.", "r²SCAN puts Cu's and Ag's filled d levels too high, so such a compound's gap is typically 0.6 to 1.1 eV too narrow, and can close."], "caution": "Some of these results are doubtful; see the notes after them.", "structure": {"cell": {"a": 6.261, "b": 6.365, "c": 7.705, "alpha": 89.59, "beta": 89.63, "gamma": 89.48}, "sites": [["Ag", "1a", 0, 0, 0], ["Ag", "1a", 0.0079, 0.474, 0.7398], ["Ag", "1a", 0.4834, 0.2983, 0.4914], ["Cu", "1a", 0.0023, 0.4863, 0.2464], ["Cu", "1a", 0.4877, 0.8577, 0.7512], ["Cu", "1a", 0.494, 0.8416, 0.2468], ["P", "1a", 0.4944, 0.3482, 0.0019], ["P", "1a", 0.9805, 0.974, 0.4919], ["S", "1a", 0.313, 0.9351, 0.4967], ["S", "1a", 0.3624, 0.5026, 0.2161], ["S", "1a", 0.4001, 0.0326, 1.0012], ["S", "1a", 0.4005, 0.5022, 0.7772], ["S", "1a", 0.821, 0.363, 0.0141], ["S", "1a", 0.8521, 0.8471, 0.7159], ["S", "1a", 0.859, 0.8161, 0.278], ["S", "1a", 0.8894, 0.2846, 0.4752]], "relaxed_in": "r²SCAN", "starting_structure": "a calculated one from the Materials Project"}, "values": {"host_band_gap_eV": 2.33, "stable_charges": [1, -1], "further_charges_may_be_stable": true, "transition_levels": [{"charges": "+1/-1", "above_valence_band_eV": 1.14, "below_conduction_band_eV": 1.2}]}, "ground_state": {"method": "r²SCAN", "program": "our DFT code", "energy_above_hull_meV_per_atom": 6, "magnetic_order": "none"}, "notes_on_the_results": {"notes": ["Charges from +1 to −1 were calculated, in a supercell of 64 atoms whose images lie 11.8 Å apart. There, at one mean-value k-point, away from Γ, VASP relaxed 13 defect structures with PBEsol, and then, with r²SCAN, the best at each charge that the defect held. A relaxation stops, often at its first step in the second functional, once it is predicted to gain under 4 meV more in the first or 8 meV in the second, and that gain is counted. One that runs out of steps may have up to 50 meV left. The size correction (after Kumagai and Oba) uses a static permittivity of 9.3 to 9.9 by axis. Of three sites it is on the one that is lowest at a charge of +1, by 0.08 and 0.31 eV in PBEsol. Its other charges were started only there, and on another site its levels may differ. Of the eight sites that S has, only three were calculated.", "VASP then ran HSE06 on four of the defect's structures and on the perfect cell, with the atoms held. Those are the states that were stable in r²SCAN or might become so, and the hybrid hasn't tested any other charge. The valence-band top is the perfect cell's highest level, moved by r²SCAN's step from its k-point to the true top, and the gap of 2.3 eV is HSE06's by our DFT code.", "As the Fermi level rises through the gap, the defect's charge goes from +1 to −1. (+1/−1) lies 1.14 eV above the valence-band top and 1.20 eV below the conduction-band bottom. It takes more than one electron at once, but there the charge 0 lies 0.05 eV higher, so near that a negative U isn't shown.", "Counting from the valence-band top, the study from r²SCAN's energies, in the same gap, has (+1/0) at 1.02 eV; (0/−1) at 1.17 eV.", "At a charge of +1, it has 1 P at 2.09 Å and 1 Ag at 2.87 Å, where S had 1 P at 2.07 Å, 1 Cu at 2.34 Å and 2 Ag at 2.48 to 2.61 Å (of which 1 Ag is now 3.37 Å away and 1 Cu is now 3.15 Å away). At a charge of −1, it has 1 Cu at 2.40 Å and 2 Ag at 2.55 to 2.58 Å, where S had 1 P at 2.07 Å, 1 Cu at 2.34 Å and 2 Ag at 2.48 to 2.61 Å (of which 1 P is now 3.05 Å away), and lies 1.0 Å off the site."]}, "run_times": {"this_property": ["Our DFT code, r²SCAN single point (16 atoms, 36 k-points): 21 s on 4 vCPUs (AMD EPYC).", "Our DFT code, HSE06 single point with band energies (16 atoms, 54 k-points, bands at 4 k-points): 3.0 min on 32 vCPUs (AMD EPYC).", "Our DFT code, r²SCAN single point with band energies (16 atoms, 64 k-points, bands at 4 k-points): 13 s on 16 vCPUs (AMD EPYC).", "Our DFT code, r²SCAN DFPT Γ-point phonons, permittivity and Born charges with their ground state (16 atoms, 54 k-points, further k-points of its own for the field's response): 3.4 min on 16 vCPUs (AMD EPYC).", "pydefect, finite-size charge corrections, 17 runs: 2 to 3 s each on 4 vCPUs, summing to 35 s.", "Its runs, timed or not, include those on the perfect crystal, and the semilocal search for the defect's structures."]}}